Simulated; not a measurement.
{"formula": "Y7Ga2Te2", "space_group": "Imm2", "property": "barrier to an atom's migration", "of": {"atom": "Ga", "mechanism": "vacancy", "path": "the easiest"}, "method": {"name": "r²SCAN in a supercell, on paths from nudged elastic bands in the learned potential PET-OMat", "program": "The DFT code, with UPET 0.3.1 and ASE 3.30 for the paths", "known_error": ""}, "notes": ["The barrier is the least energy, above the lowest form of one isolated vacancy, at which the hops that were found join into an endless path. The energy to make the vacancy, its binding to other defects, and zero-point motion are left out.", "The supercell has 88 atoms and repeats every 12.8 Å, with the crystal's lattice held. The vacancy is neutral, since the crystal is a metal.", "The potential's own figures and the size corrections come from structures that the learned potential PET-OMat relaxed and DFT didn't. The potential was trained on PBE.", "Each energy has its own size correction, for the strain between the defect and its periodic copies, which the potential finds in a cell of 264 atoms.", "PET-OMat takes no spins as input, and learned mostly from parallel ones.", "The search follows a limited number of forms and hops, and can miss a lower path.", "Fixed settings of the search for hops, unless a run says otherwise: BFGS relaxes the defect's forms to 0.015 eV/Å or for 150 steps, whichever comes first. Each hop is first relaxed halfway along, in up to 5 of the roomiest ways past the atoms in between. Only hops that may bear on a barrier, and a few more, get a band, by one of those ways. Another way gets one only if its middle lies below that band's top, so a lower way can be missed. A band starts with 5 to 9 images between its ends, and has springs of 1 eV/Å² and the improved tangent. FIRE moves it to 0.3 eV/Å or for 25 steps, and then, with its top image climbing and looser limits for the others, to 0.04 eV/Å or for 80 steps. A band that passes a resting place is split there. A top image that hasn't settled is then moved on its own, by BFGS. A hop is given up if its ends relax to other places, if over 0.12 eV/Å is left on its top image, or if an atom jumps over 2.2 Å between images. In a larger cell BFGS relaxes each form and saddle to 0.01 eV/Å or for 110 steps, with a saddle kept from moving along its unstable mode, or along its band if none is found. It counts as lost there if its fastest atom's distance to one of its 4 nearest neighbours changes by over 0.3 Å. Any band still running 120 minutes into the search is stopped, and so is any relaxation at 180 minutes.", "Fixed settings of the denser bands in PET-OMat: up to 12 hops that still have no saddle, and may decide the easiest path or the barrier that was asked for, get such bands from two starts, and keep the lower. Those have 7 to 35 images between their ends, whatever number the run has set, and springs of 5 eV/Å². FIRE moves them whole for up to 250 steps, and only then do their top images climb, by BFGS. They are given up 220 minutes into the search, and in this potential the search's other two limits on time are 180 minutes longer than usual.", "Fixed settings of DFT's correction of a hop: it takes up to 10 quasi-Newton steps, which start from the potential's force constants and move no atom over 0.2 Å. They end once the next is predicted to change the energy by under 0.02 eV, or 0.06 after the last that is allowed, and that change is added. A saddle whose first forces reach 0.15 eV/Å (rms) is also tested by a step off it, if any step is left.", "The values leave out spin–orbit coupling.", "The remaining notes are on the crystal's structure and ground state.", "r²SCAN can give a metal moments that are too large, or that the real one lacks, and can choose the wrong order."], "values": {"barrier_eV": 2.96, "path_crosses_the_crystal": "in the ac plane", "hops_calculated_in_DFT": [{"between": "two Ga sites", "length_Å": 5.25, "saddle_above_the_lowest_form_eV": 2.96}], "neighbours_of_the_moving_atom": {"at_the_limiting_saddle": "5 Y at 2.65 to 2.98 Å, 1 more Y at 3.23 Å and 2 Te at 3.97 to 4.23 Å", "nearest_other_atom_there": "Ga at 3.97 Å", "nearest_Y_when_it_is_on_its_lattice_site": "7 at 2.94 to 3.17 Å"}, "size_correction_in_the_barrier_eV": -0.06, "by_the_learned_potential_alone": {"barrier_eV": 2.49, "energies_along_the_limiting_hop_without_size_correction_eV": [0.0, 0.31, 0.98, 1.71, 2.32, 2.55, 2.35, 1.83, 1.1, 0.37, 0.01], "limiting_hop_bows_by_Å": 0.2}}, "structure": {"cell": {"a": 4.27, "b": 15.118, "c": 9.541}, "sites": [["Y", "2a", 0, 0, 0], ["Y", "4d", 0, 0.131, 0.4027], ["Y", "4d", 0, 0.3181, 0.614], ["Y", "4d", 0, 0.3535, 0.2439], ["Ga", "4d", 0, 0.2333, 0.9182], ["Te", "2a", 0, 0, 0.6586], ["Te", "2b", 0, 0.5, 0.7634]], "relaxed_in": "r²SCAN", "starting_structure": "a calculated one from the Alexandria database"}, "ground_state": {"method": "r²SCAN", "program": "dft", "energy_above_hull_meV_per_atom": 1, "magnetic_order": "antiferromagnetic"}, "notes_on_the_results": {"notes": ["The supercell's net moment is 1.1 μB with the vacancy at rest, and 4.6 at the saddle. Each was started from one pattern of spins, and other states of the spins or orbitals, which weren't searched, could shift the barrier.", "On the potential's vacancy and saddle, r²SCAN found forces of 0.11 eV/Å (rms). Relaxing them in r²SCAN moved atoms by up to 0.09 Å. That took 1 step for the vacancy and 2 steps for the saddle.", "Of 2 candidate hops, the potential has a finished band for each. With no correction for the cell's size, it has the limiting hop's top at 2.55 eV. The lowest hop that this calculation left to the potential is one of 4.27 Å along a, with its top at 2.81 eV.", "No barrier is given for all three directions, since Ga's sites don't join up in all three directions by hops of up to 6.3 Å, the longest that the search follows.", "In the supercell the potential has 2.55 eV for the saddle that limits its own easiest path, and on the same structures, with no atom moved, a second potential, MACE-MPA-0, has 2.60 eV."]}, "run_times": {"this_property": ["The learned potential PET-OMat, relaxations and nudged elastic bands for a vacancy's hops, then single points of the smaller cell in MACE-MPA-0 (87 atoms, at least 2 paths, minima and saddles relaxed again with 263 atoms): 2.1 min on 16 vCPUs (AMD EPYC).", "The learned potential PET-OMat, finite-difference Hessian to precondition DFT's steps, 2 runs (87 atoms): 43 to 47 s each on 4 vCPUs (AMD EPYC).", "r²SCAN single point, 5 runs (87 atoms, 32 k-points, spin-polarised): 13 to 91 min each on 16 vCPUs (AMD EPYC), summing to 2.9 h.", "Together these used 47 vCPU-hours."]}}